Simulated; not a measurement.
{"formula": "CrFeP", "space_group": "Pnma", "property": "Raman spectrum", "method": {"name": "harmonic modes at Γ, from force constants by displacements in r²SCAN, and Raman tensors by perturbation theory in PBEsol, with Placzek's formula for a powder's areas at 532 nm and 300 K, off resonance", "program": "The DFT code, with our own scripts for the modes, their symmetries and their areas", "known_error": "In our tests on 11 magnets with a gap, ten of them with a U, half of 62 measured Raman lines were met within 1.2%, and nine in ten within 3.8%."}, "notes": ["Strongest means of largest area. Widths aren't calculated, and a narrow line may stand taller.", "At third order the DFT code takes a magnet only in a GGA without a U, whose gap is usually far too narrow, and the response may then be several times too large. So the lines' areas, the permittivity and any longitudinal frequency are unsettled, and nothing that rests on them counts as a value.", "Only a few kinds of bond are examined in naming a mode's motion, so it may also stretch others.", "Scattering by magnons is left out.", "The remaining notes are on the crystal's structure and ground state.", "r²SCAN's large moments can open a gap in a chalcogenide or pnictide of Fe, Co or Ni that is really a metal, as FeSe is, though a real gap may also be over twice as wide.", "r²SCAN can choose the wrong magnetic order, or give one to a crystal that really has none."], "caution": "Some of these results are doubtful; see the notes after them.", "structure": {"cell": {"a": 5.854, "b": 3.576, "c": 6.566}, "sites": [["Cr", "4c", 0.0212, 0.25, 0.175], ["Fe", "4c", 0.1444, 0.25, 0.563], ["P", "4c", 0.2752, 0.25, 0.876]], "relaxed_in": "r²SCAN", "starting_structure": "a measured one from the Crystallography Open Database"}, "values": {"lines_allowed_by_symmetry": 18, "strongest_line_cm-1": null, "strongest_line_percent_of_area": null, "strongest_line_efficiency_1e-9_per_cm_per_sr": null, "total_efficiency_1e-9_per_cm_per_sr": null, "lines": [{"frequency_cm-1": 198, "symmetry": "B1g", "area_percent_of_strongest": null, "kinetic_energy_and_motion": "Cr 92%"}, {"frequency_cm-1": 203, "symmetry": "Ag", "area_percent_of_strongest": null, "kinetic_energy_and_motion": "Cr 55%, P 30%"}, {"frequency_cm-1": 205, "symmetry": "B2g", "area_percent_of_strongest": null, "kinetic_energy_and_motion": "Cr 89%"}, {"frequency_cm-1": 211, "symmetry": "Ag", "area_percent_of_strongest": null, "kinetic_energy_and_motion": "Cr 82%"}, {"frequency_cm-1": 216, "symmetry": "B3g", "area_percent_of_strongest": null, "kinetic_energy_and_motion": "Cr 96%"}, {"frequency_cm-1": 239, "symmetry": "B2g", "area_percent_of_strongest": null, "kinetic_energy_and_motion": "Cr 83%"}, {"frequency_cm-1": 243, "symmetry": "Ag", "area_percent_of_strongest": null, "kinetic_energy_and_motion": "Fe 57%, Cr 40%"}, {"frequency_cm-1": 251, "symmetry": "B3g", "area_percent_of_strongest": null, "kinetic_energy_and_motion": "Fe 64%, P 32%"}, {"frequency_cm-1": 271, "symmetry": "B1g", "area_percent_of_strongest": null, "kinetic_energy_and_motion": "Fe 69%, P 31%"}, {"frequency_cm-1": 280, "symmetry": "Ag", "area_percent_of_strongest": null, "kinetic_energy_and_motion": "Fe 67%, P 25%"}, {"frequency_cm-1": 291, "symmetry": "B2g", "area_percent_of_strongest": null, "kinetic_energy_and_motion": "Fe 76%, Cr 20%"}, {"frequency_cm-1": 341, "symmetry": "B2g", "area_percent_of_strongest": null, "kinetic_energy_and_motion": "Fe 77%, P 22%"}, {"frequency_cm-1": 375, "symmetry": "Ag", "area_percent_of_strongest": null, "kinetic_energy_and_motion": "P 63%, Fe 22%; stretches Fe–P"}, {"frequency_cm-1": 386, "symmetry": "B2g", "area_percent_of_strongest": null, "kinetic_energy_and_motion": "P 73%, Fe 23%; stretches Fe–P"}, {"frequency_cm-1": 418, "symmetry": "B3g", "area_percent_of_strongest": null, "kinetic_energy_and_motion": "P 67%, Fe 33%; stretches Fe–P"}, {"frequency_cm-1": 430, "symmetry": "B1g", "area_percent_of_strongest": null, "kinetic_energy_and_motion": "P 64%, Fe 28%; stretches Fe–P"}, {"frequency_cm-1": 457, "symmetry": "Ag", "area_percent_of_strongest": null, "kinetic_energy_and_motion": "P 71%, Fe 28%; stretches Fe–P"}, {"frequency_cm-1": 459, "symmetry": "B2g", "area_percent_of_strongest": null, "kinetic_energy_and_motion": "P 93%; stretches Fe–P"}], "optical_modes_by_where_symmetry_allows_them": {"Raman": "6Ag + 3B1g + 6B2g + 3B3g", "infrared": "5B1u + 2B2u + 5B3u", "neither Raman nor infrared": "3Au"}, "mean_electronic_permittivity_in_PBEsol": null}, "ground_state": {"method": "r²SCAN", "program": "dft", "energy_above_hull_meV_per_atom": 0, "magnetic_order": "antiferromagnetic"}, "notes_on_the_results": {"notes": ["By the unsettled areas, the line of largest area, at 375 cm⁻¹ and of symmetry Ag, has an efficiency of 123960 × 10⁻⁹ per cm and steradian, and 37% of the area of all the lines. Together, they have 337344 × 10⁻⁹ per cm and steradian.", "In the vibration at 375 cm⁻¹, with the largest move of an atom taken as 0.1 Å, the first-order changes of length include −0.04 to +0.10 Å for Fe–P (2.19 to 2.22 Å long, and changing most at 2.20) and −0.13 to +0.09 Å for Cr–P (2.46 to 2.52 Å long, and changing most at 2.46).", "With a least direct gap of only 0.38 eV in PBEsol, the Raman strengths are rough, and in our test a gap of 1.2 eV gave ZnO the wrong strongest line. They grow fast as a gap narrows, so any error in the gap shows in them, and a laser of 2.33 eV that is near the real gap, or above it, gives other strengths, by resonance.", "A separate calculation of its harmonic spectrum, by frozen waves, found no imaginary mode at its own wavevectors."]}, "run_times": {"this_property": ["r²SCAN finite-difference Γ-point phonons with their ground state (12 atoms, 280 k-points, spin-polarised): 17 min on 16 vCPUs (AMD EPYC).", "PBEsol single point, 3 runs (12 atoms, spin-polarised): from 11 s (72 k-points) to 27 s (280 k-points) on 4 vCPUs (AMD EPYC), summing to 52 s.", "PBEsol DFPT Raman tensors and χ⁽²⁾ with their ground state (12 atoms, 112 k-points, 1,600-point k-mesh for the field's response in a reduced basis, spin-polarised): 97 min on 16 vCPUs (AMD EPYC).", "PBEsol single point with band energies (12 atoms, 280 k-points, bands at 172 k-points, spin-polarised): 24 s on 16 vCPUs (AMD EPYC).", "PBEsol single point with band energies (12 atoms, 280 k-points, bands at 40 k-points, spin-polarised): 42 s on 4 vCPUs (AMD EPYC).", "Together these used 31 vCPU-hours."]}}